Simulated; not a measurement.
{"formula": "Y3Mg3RhCuZn", "space_group": "P-6", "property": "electron–phonon coupling and superconductivity", "method": {"name": "Harmonic phonons and their coupling to the electrons by linear response in r²SCAN, without spin–orbit coupling, and then the isotropic Eliashberg equations, with an assumed μ* of 0.13, the conventional value (arXiv:cond-mat/9604124), which we take at the phonons' root mean square energy", "program": "dft", "known_error": "In our tests on 39 superconductors it gave 0.3 to 5.5 times the measured transition temperature, and typically 1.3 times, on 20 its λ was typically 1.5 times the value inferred from experiment, and a few metals that hardly superconduct, or don't, got transitions of up to 12 K."}, "notes": ["The mesh of phonons stands for a supercell 12 Å wide. The electrons' smearing of 0.4 eV, with which the phonons were calculated, can hide a weak charge-density wave. For the sums over the Fermi surface, the phonons and their coupling were interpolated onto a much denser mesh.", "Spin fluctuations are left out, and if they are strong here they would lower the transition, or remove it.", "Our own script gets the gap at 0 K, which is Δ and not 2Δ, from the isotropic transition by Mitrović's fit, the coherence length from that gap, and the penetration depth from λ and the plasma energy, as means over directions for a crystal without defects."], "caution": "Some of these results are doubtful; see the notes after them.", "values": {"electron_phonon_coupling_lambda": 0.45, "lambda_by_the_element_that_moves": {"Y": 0.19, "Mg": 0.07, "Rh": 0.07, "Cu": 0.06, "Zn": 0.06}, "three_lowest_branches_share_of_lambda_percent": 26, "most_strongly_coupled_share_of_the_zone_that_gives_half_of_lambda_percent": 46, "superconducting_temperature_K": 0.51, "superconducting_temperature_at_other_mu_star_K": {"0.10": 0.99, "0.16": 0.22}, "superconducting_temperature_anisotropic_K": 0.51, "superconducting_temperature_by_mcmillans_formula_K": 0.59, "superconducting_temperature_by_allen_and_dynes_formula_K": 0.6, "superconducting_gap_meV": 0.077, "london_penetration_depth_nm": 66, "coherence_length_nm": 700, "sommerfeld_coefficient_with_phonon_enhancement_mJ_per_K2_per_mol_of_formula_units": 23, "states_of_both_spins_at_fermi_level_per_eV_per_atom": 0.76, "plasma_energy_eV": 3.6, "root_mean_square_fermi_speed_1e6_m_per_s": 0.38, "coupling_weighted_logarithmic_mean_phonon_energy_meV": 12, "coupling_weighted_root_mean_square_phonon_energy_meV": 15, "lambda_times_mean_square_phonon_energy_meV2": 110, "phonon_energy_below_which_half_of_lambda_lies_meV": 13, "highest_phonon_energy_meV": 34}, "structure": {"cell": {"a": 7.565, "c": 3.919}, "sites": [["Y", "3j", 0.3125, 0.0701, 0], ["Mg", "3k", 0.0887, 0.6617, 0.5], ["Rh", "1b", 0, 0, 0.5], ["Cu", "1c", "1/3", "2/3", 0], ["Zn", "1f", "2/3", "1/3", 0.5]], "relaxed_in": "r²SCAN", "starting_structure": "a calculated one from the Open Quantum Materials Database"}, "ground_state": {"method": "r²SCAN", "program": "dft", "energy_above_hull_meV_per_atom": 0, "magnetic_order": "none"}, "notes_on_the_results": {"notes": ["The anisotropic transition temperature is from equations that let the gap vary over the Fermi surface, and follow the density of states away from the Fermi level. At a quarter of that temperature, the middle 90% of the states at the Fermi level have gaps of 0.064 to 0.085 meV, a spread of 28% of their mean. With a transition under 1 K, that spread is unsure, and isn't among the values.", "With an eighth of the points on the mesh for the Fermi surface, λ comes out within 1%, and the transition within 0.1 K. The full mesh's density of states is within 3% of the converged one. The phonons' own mesh wasn't refined. At q = (0, 0, 0.5) and q = (0.5, 0, 0.5) in the reciprocal axes of the cell that is given, where a distortion would double the primitive cell, the phonons are merely interpolated, so an instability there could be missed."]}, "run_times": {"this_property": ["r²SCAN single point, 2 runs (9 atoms): 10 s (54 k-points) and 49 s (637 k-points) on 4 vCPUs (Intel Xeon).", "r²SCAN relaxation (9 atoms, 250 k-points, 5 steps): 12 s on 16 vCPUs (Intel Xeon).", "r²SCAN DFPT electron–phonon coupling with its ground state, Boltzmann resistivity and Eliashberg equations (9 atoms, 324 k-points, 12-point q-mesh, 6,144-point fine k- and q-mesh): 16 min on 60 vCPUs (Intel Xeon).", "Together these used 16 vCPU-hours."]}}